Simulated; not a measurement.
{"formula": "Ba3InRuIrO9", "space_group": "P6_3mc", "property": "a calculation that gave no result", "of": {"calculation": "an absorption spectrum", "settings": {"gap": "HSE06", "wavelength": 589, "thickness": 500}}, "method": {"name": "an absorption spectrum, for the crystal as relaxed in r²SCAN", "program": "dft"}, "notes": ["The remaining notes are on the crystal's structure and ground state.", "The magnetic orders were compared without spin–orbit coupling, which is strong on Ru, and can change which is lowest.", "r²SCAN can choose the wrong magnetic order, or give one to a crystal that really has none."], "caution": "The crystal's structure or ground state is in some doubt; see the notes after the results.", "structure": {"cell": {"a": 5.83, "c": 14.35}, "sites": [["Ba", "2a", 0, 0, 0], ["Ba", "2b", "1/3", "2/3", 0.1581], ["Ba", "2b", "1/3", "2/3", 0.8347], ["In", "2a", 0, 0, 0.2486], ["Ru", "2b", "1/3", "2/3", 0.4106], ["Ir", "2b", "1/3", "2/3", 0.5851], ["O", "6c", 0.1737, 0.8263, 0.3353], ["O", "6c", 0.1735, 0.8265, 0.6658], ["O", "6c", 0.4892, 0.5108, 0.4965]], "relaxed_in": "r²SCAN", "starting_structure": "a calculated one from the Materials Project"}, "ground_state": {"method": "r²SCAN", "program": "dft", "energy_above_hull_meV_per_atom": 10, "magnetic_order": "antiferromagnetic"}, "notes_on_the_results": {"notes": ["It was stopped before it finished.", "The remaining notes are on the crystal's structure and ground state.", "The ground state's band edges weren't searched for again with spin–orbit coupling, so its gap with that may be too wide.", "Without a U, the gap in r²SCAN of a compound with moments on an open d shell can be several times too narrow."]}, "run_times": {"this_calculation": ["r²SCAN single point with independent-particle optics, unfinished (60 atoms, 72 k-points, 279 empty bands, spin-polarised): 5.0 h on 16 vCPUs (Intel Xeon)."]}}